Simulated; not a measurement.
{"property": "migration barrier of a dopant or an impurity", "host": "Au", "host_structure": "fcc", "guest": "Zr", "defect": "Zr on a site of Au, paired with a vacancy of Au", "definition": "The highest point of the lowest path that was found on which the guest can travel without end in at least one direction, counted from the defect's lowest form (a form is a relaxed local minimum). As for diffusion in equilibrium, the path needn't pass through that form, though a guest that starts there has to get out of it first. Only paths on which the vacancy stays within 4.2 Å of the guest's site count, so the path has any way that the vacancy needs round the guest as well as their exchange. It leaves out the energy to form the vacancy.", "method": "Plane-wave PAW DFT in our DFT code, on the host's r²SCAN lattice, with the supercell fixed and all atoms free. Forms were relaxed from many starts and joined by climbing-image elastic bands, in r²SCAN at 420 eV, in 108 sites with 2×2×2 k-points. In all it took 7 relaxations and 7 bands in r²SCAN. r²SCAN's barrier is from single points on the deciding structures, at 520 eV with 4×4×4 k-points. It has no spin polarisation. There is no zero-point, thermal, spin–orbit or added dispersion term.", "known_errors": "r²SCAN missed 10 measured activation energies of solutes in Cu and Al by 0.23 eV on average (at worst 0.56 too low). No other host was checked. The search can miss a lower form or path. A second one, with other random starts and twice the effort, moved 3 of 97 barriers by over 0.1 eV. VASP, on the same structures, came within 0.02 eV of 18 r²SCAN barriers of closed-shell defects in hosts with a gap, on average, and 0.11 at worst.", "migration_barrier_eV": {"r2SCAN": 1.28}, "r2SCAN_barrier_is_for_travel": "in all three dimensions", "highest_hop_in_which_the_guest_moves": {"top_over_the_lowest_form_eV": {"r2SCAN": 1.28}, "top_over_its_own_lower_end_in_r2SCAN_as_relaxed_eV": 1.17}, "diffusion_by_thermal_vacancies": {"about": "The activation energy is the formation energy, less the binding (positive if they attract), plus the migration barrier, all in r²SCAN.", "r2SCAN_vacancy_formation_eV": 0.46, "r2SCAN_binding_of_the_lowest_pair_eV": 0.12, "r2SCAN_activation_energy_eV": 1.62}, "directions": {"about": "These are r²SCAN's as relaxed, and those by extent count from form A. Directions and planes are in the conventional cell, and stand for their equivalents, which together may span more dimensions than one path does. All but the lowest had a lighter search, and so are upper bounds.", "r2SCAN_barriers_by_extent_of_travel_eV": {"in all three dimensions": 1.39}}, "path": {"about": "Structures and energies here are r²SCAN's as relaxed, before the final single points, and energies count from form A. A letter stands for all of a form's copies by symmetry, and a hop may be taken either way. Up to five of the lowest forms are listed, with those on the path. Other atoms than those named may lie well off their sites.", "forms": {"A": {"r2SCAN_energy_eV": 0.0, "is": "Zr on a site of Au, with a site of Au empty 4.1 Å from its own. Nearest to the guest are 12 Au at 2.89 to 2.91 Å."}, "B": {"r2SCAN_energy_eV": 0.22, "is": "Zr on a site of Au, with a site of Au empty 2.9 Å from its own. Nearest to the guest are 11 Au at 2.85 to 2.93 Å."}}, "hops": [{"hop": 1, "between": ["B", "A"], "largest_moves": "Au by 2.8 Å", "r2SCAN_energies_along_it_eV": [0.22, 0.3, 0.44, 0.49, 0.48, 0.31, 0.11, 0.0]}, {"hop": 2, "between": ["B", "B"], "largest_moves": "Zr by 2.8 Å", "r2SCAN_energies_along_it_eV": [0.22, 0.38, 1.07, 1.39, 1.32, 0.69, 0.32, 0.22], "is_the_highest": true}], "a_sequence_of_hops_that_repeats": [1, 2, 1], "at_the_highest_saddle": "Nearest to the guest are 4 Au at 2.73 Å and 4 Au at 3.03 Å."}, "r2SCAN_as_relaxed_by_sites_in_the_supercell_eV": {"108": 1.39}, "structures": {"about": "The cells are the host's r²SCAN ones. The atoms are those within 4.5 Å of the guest, in Å from it, as r²SCAN relaxed them. The saddle needn't lie beside the lowest form.", "space_group": "Fm-3m (225)", "conventional_cell_ang": [[4.125, 0.0, 0.0], [0.0, 4.125, 0.0], [0.0, 0.0, 4.125]], "supercell_ang": [[0.0, 0.0, 12.374], [12.374, 0.0, 0.0], [0.0, 12.374, 0.0]], "lowest_form": ["Zr 0.00 0.00 0.00", "Au -2.07 -2.01 0.00", "Au -2.07 0.00 2.01", "Au -2.08 2.01 0.00", "Au -2.07 0.00 -2.01", "Au 0.01 2.05 2.05", "Au 0.01 2.05 -2.05", "Au 0.01 -2.05 -2.05", "Au 0.01 -2.05 2.05", "Au 2.07 0.00 2.05", "Au 2.07 -2.05 0.00", "Au 2.07 0.00 -2.05", "Au 2.07 2.05 0.00", "Au 0.02 0.00 -4.16", "Au 0.02 4.16 0.00", "Au 0.02 -4.16 0.00", "Au 0.02 0.00 4.16", "Au 4.20 0.00 0.00"], "highest_saddle": ["Zr 0.00 0.00 0.00", "Au -1.05 1.05 2.29", "Au 1.05 -1.05 2.29", "Au 1.05 -1.05 -2.29", "Au -1.05 1.05 -2.29", "Au -0.90 2.89 0.00", "Au -2.89 0.90 0.00", "Au 2.89 -0.90 0.00", "Au 0.90 -2.89 0.00", "Au 1.02 3.02 2.04", "Au 3.02 1.02 2.04", "Au -3.02 -1.02 2.04", "Au -1.02 -3.02 2.04", "Au 1.02 3.02 -2.05", "Au -3.02 -1.02 -2.05", "Au 3.02 1.02 -2.05", "Au -1.02 -3.02 -2.05", "Au 3.03 3.03 0.00", "Au -3.03 -3.03 0.00", "Au 1.06 1.06 4.24", "Au -1.06 -1.06 4.24", "Au 1.06 1.06 -4.24", "Au -1.06 -1.06 -4.24"]}, "warnings_in_any_run_including_those_set_aside": {"cutoff_below_recommended": "The cutoff of 420 eV is below the recommended 500 eV."}, "run_times": ["a stretch of the search, which is many r²SCAN relaxations and elastic bands, in our DFT code (107 atoms): 4,504 s on 32 vCPUs (AMD EPYC).", "r²SCAN single point, at the higher cutoff and on the finer mesh, in our DFT code, 3 runs (107 atoms): 493 to 531 s each on 16 vCPUs (AMD EPYC).", "r²SCAN relaxation and single point of a cell without the pair, in our DFT code, 3 runs (107 to 108 atoms): 552 to 708 s each on 16 vCPUs (AMD EPYC)."]}